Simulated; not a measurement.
{"formula": "CsSbF6", "space_group": "R-3", "property": "point defect", "of": {"defect": "O on F's site"}, "method": {"name": "r²SCAN supercell at one k-point, searched from several starting structures in PBEsol, corrected for its size, and set against HSE06's band edges", "program": "VASP 6.6.1, with our DFT code for the band edges and the permittivity, and pydefect 0.10.1 for the correction", "known_error": "Twenty-four acceptors' levels were 0.26 eV from measured ones on average, and mostly too deep; formation energies were 0.5 eV off for Schottky and Frenkel pairs, nearly all in halides, and a like calculation of neutral oxygen vacancies was 0.8 eV off."}, "notes": ["Charges from +1 to −1 were calculated, in a supercell of 48 atoms whose images lie 9.5 Å apart. There, at one mean-value k-point, away from Γ, VASP relaxed eleven defect structures with PBEsol, and then, with r²SCAN, the best at each charge that the defect held. A relaxation stops, often at its first step in the second functional, once it is predicted to gain under 4 meV more in the first or 8 meV in the second, and that gain is counted. One that runs out of steps may have up to 50 meV left. The size correction (after Kumagai and Oba) uses a static permittivity of 4.6 to 4.8 by axis.", "Each charge's spin was chosen at a k-point that splits degenerate levels, and in PBEsol unless another came close there, so a higher one may be the true one. Only the nearest neighbours are listed, so longer bonds may be left out. HSE06 often makes so wide a gap too narrow, by a few tenths of an eV or, in the widest, by over 2 eV, so levels may lie further from one edge or both than is given, and one just inside the true gap may be missed. The edges' error also passes into the formation energies of charged states, and of those with a shallow or localised carrier.", "The remaining notes are on the crystal's structure and ground state.", "The gap of a halide in r²SCAN is typically 25 to 35% too narrow, by our tests."], "structure": {"cell": {"a": 7.867, "c": 8.088}, "sites": [["Cs", "3a", 0, 0, 0], ["Sb", "3b", 0, 0, 0.5], ["F", "18f", 0.051, 0.2156, 0.6376]], "relaxed_in": "r²SCAN", "starting_structure": "a measured one from the Crystallography Open Database"}, "values": {"host_band_gap_eV": 7.85, "stable_charges": [1, 0, -1], "transition_levels": [{"charges": "+1/0", "above_valence_band_eV": 1.83, "below_conduction_band_eV": 6.02}, {"charges": "0/-1", "above_valence_band_eV": 5.13, "below_conduction_band_eV": 2.72}], "formation_energy_with_fermi_level_at_valence_band_top_eV": {"+1": 0.18, "0": 2.01, "-1": 7.14}, "formation_energy_with_fermi_level_in_mid_gap_eV": 2.01, "growth_for_these_energies": {"favours_the_defect": "most", "chemical_potentials_from_elements_at_0_K_eV": {"O": -1.1, "F": -2.63}, "in_equilibrium_with": ["O₂ gas at 1000 K and 1 bar", "solid Cs₂Sb₂OF₁₀ from the Materials Project"]}, "unpaired_electrons": {"+1": 2, "0": 1, "-1": 0}, "capture_of_a_carrier": {"charge_before": -1, "captures": "hole", "zero_phonon_line_eV": 5.13, "relaxation_energy_eV": 1.49, "mean_phonon_energy_meV": 57, "huang_rhys_factor": 26.3, "classical_barrier_to_nonradiative_capture_eV": 2.21, "emission_peak_if_radiative_eV": 3.63, "emission_width_at_300_K_eV": 0.77}}, "ground_state": {"method": "r²SCAN", "program": "our DFT code", "energy_above_hull_meV_per_atom": 0, "magnetic_order": "none"}, "notes_on_the_results": {"notes": ["Aligned by the mean electrostatic potential, HSE06's valence-band top lies 1.15 eV below r²SCAN's, and its conduction-band bottom 0.44 eV above r²SCAN's, whose gap is 6.27 eV with the supercell's settings. These values leave out spin–orbit coupling, which hardly changes the ground state's gap. Unless it is said below, a deep level stays put while those edges move, so its depth changes by that edge's shift.", "At a charge of −1, it has 1 Sb at 1.84 Å, where F had 1 Sb at 1.90 Å. At a charge of 0, with one unpaired electron and 94% of the atoms' spin on one O, it has 1 Sb at 1.96 Å, where F had 1 Sb at 1.90 Å. At a charge of +1, with two unpaired electrons and 81% of the atoms' spin on one O, it has 1 F at 2.05 Å and 1 Sb at 2.16 Å, where F had 1 Sb at 1.90 Å, and lies 0.7 Å off the site.", "At a charge of −1 the defect can capture a hole from the valence-band top, which frees 5.13 eV. The atoms then move, by 5.7 amu^½ Å in mass-weighted distance, and give 1.49 eV to phonons, so the emission peaks at 3.63 eV. Of that relaxation, 0.58 eV is the correction for the cell's size, mostly for the ions' polarisation beyond it. The motion and its forces are only those within the cell. By the forces that set off that motion, the phonons' mean energy is 57 meV, and so the Huang–Rhys factor is 26. That makes the band 0.69 eV wide at half its height in the cold, and 0.77 eV at 300 K. The two states' parabolas cross 2.2 eV up, which is the classical barrier to capture without light. Any error in HSE06's gap passes into these energies. Stiff modes rule the phonons' mean energy, so the Huang–Rhys factor is a lower bound. The hole is taken from its band's edge, though by this method it first traps itself in this crystal, by 1.59 eV, which would lower the zero-phonon line by as much. In our tests in GaN, this method's emission peaks were 0.15 to 0.9 eV too low.", "F₂ and O₂ are taken as no richer than at 1000 K and 1 bar, and all else is at 0 K. With the Fermi level less than 0.71 eV below the conduction-band bottom its energy is below zero, so it would form until it had pushed the Fermi level back."]}, "run_times": {"this_property": ["Our DFT code, r²SCAN single point (8 atoms, 81 k-points): 8 s on 4 vCPUs (Intel Xeon).", "Our DFT code, HSE06 single point with band energies (8 atoms, 54 k-points, bands at 1 k-point): 19 s on 16 vCPUs (AMD EPYC).", "Our DFT code, r²SCAN single point with band energies (8 atoms, 128 k-points, bands at 4 k-points): 13 s on 4 vCPUs (Intel Xeon).", "Our DFT code, r²SCAN DFPT Γ-point phonons, permittivity and Born charges with their ground state (8 atoms, 81 k-points, further k-points of its own for the field's response): 20 s on 16 vCPUs (AMD EPYC).", "pydefect, finite-size charge corrections, 11 runs: 2 to 3 s each on 4 vCPUs, summing to 24 s.", "Its runs, timed or not, include those on the perfect crystal, and any on an element, but not those behind its hull of competing phases."]}}